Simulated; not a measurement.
{"formula": "CaInPuCl6", "space_group": "P-31c", "property": "relaxed structure and formation energy", "method": {"name": "r²SCAN+rVV10", "program": "dft", "known_error": "On compounds of Pa to Cm in our tests, with or without rVV10, it missed over 50 measured formation enthalpies by 0.07 to 0.08 eV per atom and 147 volumes by 2.2% on average."}, "notes": ["A learned potential took the relaxation's first steps, and DFT finished it. No distortion of lower symmetry was looked for, except any that an order of spins or orbitals brings, so the crystal may be unstable against one.", "The values with spin–orbit coupling rest on a further run, with no atom moved and the spins started along c. All the others leave it out. With Pa to Cm we haven't tested the coupling's effect on the formation energy against measurement, and it can differ much between functionals and between programs.", "The hull is built from a list of measured and predicted phases of these elements, in the same method. Most of those were relaxed by a learned potential and then loosely by DFT, which in a few left the potential's cell as it was.", "In our tests the cohesive energies of Th to Cm missed by up to 1 eV per atom.", "The density takes Pu's mass number as 244.", "Our list of phases has no other structure of this formula, so none was compared.", "A partly filled 5f shell has several states in r²SCAN, and a calculation can end in one that is up to 0.1 eV per atom above the lowest, with another gap and another ranking of the magnetic orders.", "The moments on plutonium are the spins alone, without the orbital moment, which opposes the spin and is usually as large or larger. The real moments on plutonium, and their order, may be quite different, or they may vanish. With five 5f electrons plutonium's real moment is about 1 μB at most, and with six it is zero, so a larger spin here doesn't mean a larger real moment.", "Plutonium has no stable isotope, so this crystal is radioactive.", "With spin–orbit coupling a gap in r²SCAN+rVV10 is usually too narrow, so it needn't be nearer the real one than the gap without.", "r²SCAN+rVV10 can choose the wrong magnetic order, or give one to a crystal that really has none."], "caution": "Some of these results are doubtful; see the notes after them.", "values": {"formation_energy_eV_per_atom": -2.219, "energy_above_hull_meV_per_atom": 61, "cohesive_energy_eV_per_atom": 4.05, "band_gap_eV": 1.1, "gap_is_direct": true, "least_direct_gap_eV": 1.1, "density_g_per_cm3": 3.57, "volume_Å3_per_atom": 31.59, "magnetic_order": "ferromagnetic", "kind_of_order_is_decided_in_this_method": false, "net_moment_μB_per_formula_unit": 5.0, "formation_energy_with_spin_orbit_eV_per_atom": -2.206, "band_gap_with_spin_orbit_eV": 0.94, "dimensions_of_bonding": 3, "is_polar": false, "nearest_neighbours_Å": {"Ca–Cl": 2.73, "Pu–Cl": 2.73, "In–Cl": 3.14}, "neighbours": {"Ca": "6 Cl at 2.73 Å [CaCl₆ octahedron, angles 81 to 95°]", "In": "6 Cl at 3.14 Å [InCl₆ octahedron, angles 86 to 94°]", "Pu": "6 Cl at 2.73 Å [PuCl₆ octahedron, angles 81 to 95°]", "Cl": "1 Pu at 2.73 Å, 1 Ca at 2.73 Å and 1 In at 3.14 Å"}, "lowest_mixture_of_other_formulas": [{"formula": "In2PuCl5", "space_group": "Pnma", "share_of_atoms": 0.444, "formation_energy_eV_per_atom": -1.768, "structure_is_from": "Alexandria"}, {"formula": "CaCl2", "space_group": "Pbca", "share_of_atoms": 0.333, "formation_energy_eV_per_atom": -2.808, "structure_is_by_analogy": true}, {"formula": "PuCl3", "space_group": "P6_3/m", "share_of_atoms": 0.222, "formation_energy_eV_per_atom": -2.514, "structure_is_from": "the Materials Project"}], "energy_above_that_mixture_meV_per_atom": 61}, "structure": {"cell": {"a": 7.176, "c": 12.751}, "sites": [["Ca", "2c", "1/3", "2/3", 0.25], ["In", "2b", 0, 0, 0], ["Pu", "2d", "2/3", "1/3", 0.25], ["Cl", "12i", 0.0001, 0.37, 0.6316]], "relaxed_in": "r²SCAN+rVV10", "before_relaxation": {"source": "a calculated one from the Alexandria database", "space_group": "P-31c", "cell": {"a": 7.237, "c": 13.511}, "sites": [["Ca", "2c", "1/3", "2/3", 0.25], ["In", "2b", 0, 0, 0], ["Pu", "2d", "2/3", "1/3", 0.25], ["Cl", "12i", 0.0026, 0.3679, 0.639]]}}, "notes_on_the_results": {"notes": ["Through its 6 Cl, Ca shares edges with 3 Pu, and corners with 6 In. Through its 6 Cl, In shares corners with 6 Ca and 6 Pu. Through its 6 Cl, Pu shares edges with 3 Ca, and corners with 6 In.", "The formation energy is relative to fcc Ca, fcc In, distorted δ-Pu (not its usual form, antiferromagnetic in r²SCAN+rVV10, unlike the real metal) and Cl₂ molecules.", "The CaCl₂ in the mixture lies 10 meV per atom below a measured form, which is in space group Pnnm (COD 1011280).", "The magnetic order is undecided, since the lowest states are too close to rank with confidence.", "A distortion to a lower symmetry strains the crystal by up to 0.4% and shifts atoms by up to 0.03 Å, which is averaged out in the structure that is given.", "The band gap is direct, at M. Both edges of the gap belong to the majority spin. The valence bands are as high at Γ, to within 0.01 eV. r²SCAN puts the filled 5f levels of plutonium too high and the empty ones too low, so the real gap may be much wider than r²SCAN's, as it was by 1.5 to 2 eV in our tests of three dioxides."]}, "run_times": {"relaxation_and_ground_state": ["The learned potential PET-OMat, first guess at the structure, which DFT may not use (18 atoms): 11 s on 4 vCPUs (AMD EPYC).", "r²SCAN+rVV10 single point, 20 runs (spin-polarised): from 20 s (18 atoms, 4×4×4 k-mesh, light settings) to 4.2 min (18 atoms, 108 k-points) on 16 vCPUs, summing to 30 min.", "r²SCAN+rVV10 single point (18 atoms, 32 k-points, spin-polarised, light settings): 94 s on 4 vCPUs (Intel Xeon).", "r²SCAN+rVV10 relaxation, 6 runs (spin-polarised): from 88 s (18 atoms, 75 k-points, 2 steps) to 21 min (36 atoms, 48 k-points, 2 steps) on 16 vCPUs (Intel Xeon), summing to 44 min.", "r²SCAN+rVV10 relaxation (36 atoms, 12 k-points, spin-polarised, 11 steps): 27 min on 32 vCPUs (Intel Xeon).", "r²SCAN+rVV10 relaxation, with its SCF unconverged (36 atoms, 12 k-points, spin-polarised): 7.3 min on 16 vCPUs (Intel Xeon).", "r²SCAN+rVV10 single point with band energies, 3 runs (18 atoms, spin-polarised): from 54 s (12 k-points, bands at 12 k-points) to 3.4 min (75 k-points, bands at 45 k-points) on 16 vCPUs (Intel Xeon), summing to 7.0 min.", "r²SCAN+rVV10+SOC single point with band energies, 2 runs (18 atoms, 12 k-points): 2.9 min (bands at 12 k-points) and 36 min (with a search for the band edges over many further k-points) on 16 vCPUs.", "Together these used 48 vCPU-hours."]}}